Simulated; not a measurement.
{"formula": "Rb3K4O2I3", "space_group": "Immm", "property": "electric field gradients and quadrupole couplings", "method": {"name": "r²SCAN+rVV10", "program": "dft", "known_error": "In our tests on 74 crystals, 83 quadrupole couplings of various elements lay typically 10% from the measured ones, and within 25% four times in five, though small ones can be far off."}, "notes": ["The gradients are for atoms at rest. Vzz is the tensor's principal value of largest size. A coupling is the size of eQVzz/h, for the isotope's tabulated quadrupole moment Q (Stone, IAEA, INDC(NDS)-0833, 2021). A site's number counts its element's sites in the structure's order.", "Spin–orbit coupling is left out, which can move the gradients at and beside I. In our tests it moved some heavy elements' by next to nothing, and Bi's in Bi₂Se₃ by over half.", "The remaining notes are on the crystal's structure and ground state.", "The gap in r²SCAN+rVV10 is typically 20 to 30% too narrow, by our tests."], "structure": {"cell": {"a": 5.248, "b": 5.478, "c": 28.372}, "sites": [["Rb", "2a", 0, 0, 0], ["Rb", "4j", 0.5, 0, 0.4047], ["K", "4i", 0, 0, 0.1882], ["K", "4j", 0.5, 0, 0.098], ["O", "4i", 0, 0, 0.0988], ["I", "2c", 0.5, 0.5, 0], ["I", "4i", 0, 0, 0.313]], "relaxed_in": "r²SCAN+rVV10", "starting_structure": "a calculated one from the Alexandria database"}, "values": {"sites": {"Rb1": {"Vzz_1e21_V_per_m2": -16.7, "asymmetry": 0.0, "isotope": "87Rb", "quadrupole_coupling_size_MHz": 53.9, "highest_NQR_line_MHz": 27.0}, "Rb2": {"Vzz_1e21_V_per_m2": -17.7, "asymmetry": 0.01, "isotope": "87Rb", "quadrupole_coupling_size_MHz": 57.2, "highest_NQR_line_MHz": 28.6}, "K1": {"Vzz_1e21_V_per_m2": -4.93, "asymmetry": 0.06, "isotope": "39K", "quadrupole_coupling_size_MHz": 7.18, "highest_NQR_line_MHz": 3.59}, "K2": {"Vzz_1e21_V_per_m2": -9.04, "asymmetry": 0.03, "isotope": "39K", "quadrupole_coupling_size_MHz": 13.2, "highest_NQR_line_MHz": 6.59}, "O": {"Vzz_1e21_V_per_m2": -0.97, "asymmetry": 0.22, "isotope": "17O", "quadrupole_coupling_size_MHz": 0.6, "highest_NQR_line_MHz": 0.178}, "I1": {"Vzz_1e21_V_per_m2": 2.36, "asymmetry": 0.39, "Vzz_axis": "along b", "isotope": "127I", "quadrupole_coupling_size_MHz": 39.2, "highest_NQR_line_MHz": 11.4}, "I2": {"Vzz_1e21_V_per_m2": 2.82, "asymmetry": 0.35, "Vzz_axis": "along b", "isotope": "127I", "quadrupole_coupling_size_MHz": 46.9, "highest_NQR_line_MHz": 13.7}}}, "ground_state": {"method": "r²SCAN+rVV10", "program": "dft", "energy_above_hull_meV_per_atom": 26, "magnetic_order": "none"}, "notes_on_the_results": {"notes": ["By Löwdin's projections, I1's p orbital along the axis of Vzz holds 1.89 electrons, and the two across it 1.90 each on average; I2's p orbital along the axis of Vzz holds 1.90 electrons, and the two across it 1.91 each on average. These counts move charge from anions to cations, so they compare only between sites with like neighbours, and to about 0.03 electron. In our tests an imbalance of under 0.2 electron followed the gradient poorly."]}, "run_times": {"this_property": ["r²SCAN+rVV10 single point with electric field gradients (12 atoms, 100 k-points): 57 s on 4 vCPUs (Intel Xeon).", "r²SCAN+rVV10 single point (12 atoms, 100 k-points): 47 s on 4 vCPUs (Intel Xeon).", "Together these used 6.9 vCPU-minutes."]}}